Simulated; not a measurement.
{"formula": "YZrSbO6", "space_group": "P-31c", "property": "band gap under pressure", "method": {"name": "r²SCAN, from cells of slightly less and more volume with the shape and atoms relaxed, at 0 K", "program": "dft", "known_error": "In our tests of r²SCAN on nine mostly stiff crystals without moments, the gap's dE/d ln V was on average 1.0 eV from the measured one and its dE/dP 7 meV per GPa, though a soft crystal's error per GPa can be many times that."}, "notes": ["The slopes leave out spin–orbit coupling, which can change them.", "The remaining notes are on the crystal's structure and ground state.", "The gap in r²SCAN is typically 20 to 30% too narrow, by our tests."], "structure": {"cell": {"a": 5.364, "c": 9.611}, "sites": [["Y", "2b", 0, 0, 0], ["Zr", "2c", "1/3", "2/3", 0.25], ["Sb", "2d", "2/3", "1/3", 0.25], ["O", "12i", 0.0163, 0.3629, 0.6367]], "relaxed_in": "r²SCAN", "starting_structure": "a calculated one from the Alexandria database"}, "values": {"gap_slope_with_pressure_meV_per_GPa": 33.5, "gap_slope_with_log_volume_eV": -4.85, "least_direct_gap_slope_with_log_volume_eV": -4.85, "hydrostatic_bulk_modulus_GPa": 145}, "ground_state": {"method": "r²SCAN", "program": "dft", "energy_above_hull_meV_per_atom": 84, "band_gap_eV": 4.34, "band_gap_with_spin_orbit_eV": 4.33, "magnetic_order": "none"}, "notes_on_the_results": {"notes": ["With 2% less and more volume (steps of 0.02 in ln V), and the shape and atoms relaxed, the pressure changes by +3.02 and −2.78 GPa, which is a bulk modulus of 145 GPa. Each 1% of volume changes a by 0.18% and c by 0.64%.", "The r²SCAN gap changes by +97 meV when squeezed and by −98 meV when stretched, so dE/d ln V is −4.85 eV and dE/dP is 33.5 meV per GPa.", "The gap stays direct, so the least direct gap has nearly the same slope."]}, "run_times": {"this_property": ["r²SCAN relaxation in a fixed cell, 5 runs (18 atoms, 196 k-points): from 6 s to 12 s (both of those: 4 steps) on 16 vCPUs, summing to 47 s.", "r²SCAN single point with band energies, 3 runs (18 atoms, 48 k-points, bands at 30 k-points): 7 s each on 4 vCPUs (AMD EPYC), summing to 21 s.", "Together these used 14 vCPU-minutes."]}}